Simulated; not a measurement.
{"formula": "LiSbF6", "space_group": "R-3", "property": "point defect", "of": {"defect": "F vacancy"}, "method": {"name": "r²SCAN supercell at one k-point, searched from several starting structures in PBEsol, corrected for its size, and set against HSE06's band edges", "program": "VASP 6.6.1, with our DFT code for the band edges and the permittivity, and pydefect 0.10.1 for the correction", "known_error": "Seven anion vacancies' levels were 0.6 eV from measured ones on average; formation energies were 0.5 eV off for Schottky and Frenkel pairs, nearly all in halides, and a like calculation of neutral oxygen vacancies was 0.8 eV off."}, "notes": ["Charges from +1 to −1 were calculated, in a supercell of 64 atoms whose images lie 10.2 Å apart. There, at one mean-value k-point, away from Γ, VASP relaxed seven defect structures with PBEsol, and then, with r²SCAN, the best at each charge that the defect held. A relaxation stops, often at its first step in the second functional, once it is predicted to gain under 4 meV more in the first or 8 meV in the second, and that gain is counted. One that runs out of steps may have up to 50 meV left. The size correction (after Kumagai and Oba) uses a static permittivity of 4.7 to 5.2 by axis.", "The remaining notes are on the crystal's structure and ground state.", "The gap of a halide in r²SCAN is typically 25 to 35% too narrow, by our tests."], "caution": "Some of these results are doubtful; see the notes after them.", "structure": {"cell": {"a": 5.09, "c": 13.609}, "sites": [["Li", "3a", 0, 0, 0], ["Sb", "3b", 0, 0, 0.5], ["F", "18f", 0.0113, 0.3856, 0.2471]], "relaxed_in": "r²SCAN", "starting_structure": "a calculated one from the Materials Project"}, "values": {"host_band_gap_eV": 7.76, "stable_charges": [1, 0, -1], "transition_levels": [{"charges": "+1/0", "above_valence_band_eV": 4.54, "below_conduction_band_eV": 3.22}, {"charges": "0/-1", "above_valence_band_eV": 5.79, "below_conduction_band_eV": 1.97}], "formation_energy_with_fermi_level_at_valence_band_top_eV": {"+1": -3.02, "0": 1.52, "-1": 7.31}, "formation_energy_with_fermi_level_in_mid_gap_eV": 0.86, "growth_for_these_energies": {"favours_the_defect": "most", "chemical_potentials_from_elements_at_0_K_eV": {"F": -2.81}, "in_equilibrium_with": ["solid LiSbF₄ from the Materials Project"]}, "opposite_growth": {"chemical_potentials_from_elements_at_0_K_eV": {"F": -1.09}, "in_equilibrium_with": ["F₂ gas at 1000 K and 1 bar"], "adds_to_formation_energy_eV": 1.72}, "unpaired_electrons": {"+1": 0, "0": 1, "-1": 0}, "capture_of_a_carrier": {"charge_before": 0, "captures": "hole", "zero_phonon_line_eV": 4.54, "relaxation_energy_eV": 2.12, "mean_phonon_energy_meV": 48, "huang_rhys_factor": 44.6, "classical_barrier_to_nonradiative_capture_eV": 0.69, "emission_peak_if_radiative_eV": 2.42, "emission_width_at_300_K_eV": 0.88}}, "ground_state": {"method": "r²SCAN", "program": "our DFT code", "energy_above_hull_meV_per_atom": 0, "magnetic_order": "none"}, "notes_on_the_results": {"notes": ["Aligned by the mean electrostatic potential, HSE06's valence-band top lies 1.16 eV below r²SCAN's, and its conduction-band bottom 0.48 eV above r²SCAN's, whose gap is 6.12 eV with the supercell's settings. These values leave out spin–orbit coupling, which hardly changes the ground state's gap. Unless it is said below, a deep level stays put while those edges move, so its depth changes by that edge's shift.", "At a charge of +1, its nearest Sb (at first 1.89 Å away) moves about 0.35 Å outwards, and its nearest Li (at first 2.01 Å away) moves about 0.3 Å outwards. At a charge of 0, with one unpaired electron and 41% of the atoms' spin on one Sb, its nearest Sb (at first 1.89 Å away) moves by under 0.05 Å on average, and its nearest Li (at first 2.01 Å away) moves about 0.25 Å outwards. At a charge of −1, its nearest Sb (at first 1.89 Å away) moves about 0.3 Å inwards, and its nearest Li (at first 2.01 Å away) moves about 0.2 Å outwards.", "At a charge of 0 the defect can capture a hole from the valence-band top, which frees 4.54 eV. The atoms then move, by 5.0 amu^½ Å in mass-weighted distance, and give 2.12 eV to phonons, so the emission peaks at 2.42 eV. Of that relaxation, 0.60 eV is the correction for the cell's size, mostly for the ions' polarisation beyond it. The motion and its forces are only those within the cell. By the forces that set off that motion, the phonons' mean energy is 48 meV, and so the Huang–Rhys factor is 45. That makes the band 0.75 eV wide at half its height in the cold, and 0.88 eV at 300 K. The two states' parabolas cross 0.69 eV up, which is the classical barrier to capture without light. Any error in HSE06's gap passes into these energies. Stiff modes rule the phonons' mean energy, so the Huang–Rhys factor is a lower bound. The hole is taken from its band's edge, though by this method it first traps itself in this crystal, by 1.75 eV, which would lower the zero-phonon line by as much. In our tests in GaN, this method's emission peaks were 0.15 to 0.9 eV too low.", "F₂ is taken as no richer than at 1000 K and 1 bar, and all else is at 0 K. With the Fermi level less than 3.02 eV above the valence-band top, or less than 0.45 eV below the conduction-band bottom, its energy is below zero, so it would form until it had pushed the Fermi level back.", "HSE06 often makes so wide a gap too narrow, by a few tenths of an eV or, in the widest, by over 2 eV, so levels may lie further from one edge or both than is given, and one just inside the true gap may be missed. The edges' error also passes into the formation energies of charged states, and of those with a shallow or localised carrier.", "The remaining notes are on the crystal's structure and ground state.", "Learned potentials relaxed some other structures of this formula and put them higher, and DFT didn't calculate them, so one may still be lower."]}, "run_times": {"this_property": ["Our DFT code, r²SCAN single point (8 atoms, 98 k-points): 5 s on 4 vCPUs (AMD EPYC).", "Our DFT code, HSE06 single point with band energies (8 atoms, 4×4×4 k-mesh, bands at 1 k-point): 11 s on 16 vCPUs (AMD EPYC).", "Our DFT code, r²SCAN single point with band energies (8 atoms, 6×6×6 k-mesh, bands at 4 k-points): 4 s on 4 vCPUs (AMD EPYC).", "Our DFT code, r²SCAN DFPT Γ-point phonons, permittivity and Born charges with their ground state (8 atoms, 98 k-points, further k-points of its own for the field's response): 11 s on 16 vCPUs (AMD EPYC).", "pydefect, finite-size charge corrections, 8 runs: 2 to 3 s each on 4 vCPUs (AMD EPYC), summing to 21 s.", "Its runs, timed or not, include those on the perfect crystal, and any on an element, but not those behind its hull of competing phases."]}}